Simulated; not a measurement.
{"series": "recombinative desorption, as the site's atoms change (reaction: CH₃* + H* → CH₄(g); crystal: Si; face: (110); cover of the other sites: H; site: two top atoms that face each other across a trough)", "what_changes": "the site's atoms", "about": "These values are gathered from the members' own records, and the series may have further members that aren't given here. A pair of members is compared in the methods that have both. The methods disagree on it if two put it in opposite orders, each by more than any stated margin, and it's otherwise too close to tell if one is within that margin. Signs are counted likewise. A percentage is null where the mean size is within the margin. Agreement between methods doesn't show that they're right.", "quantities": [{"quantity": "the barrier from the lowest earlier minimum on the surface to the saddle, in eV", "methods_and_checks": ["Plane-wave PAW DFT on slabs in the DFT code, with no zero-point terms. A learned potential proposed the structures, r²SCAN+rVV10 converged them, and any other method is a single point on those. This sort of step missed our check against measurements. Against 6 measured barriers to the desorption of H₂ from Si, Ge and diamond, and of HCl and HBr from Ge, with zero-point terms added and the lowest of our mechanisms for each, r²SCAN+rVV10 was off by 0.33 eV on average (15% of their mean size), and too high in 4. On the same structures the error was 0.34 eV (15%) in HSE06-D3(BJ), 0.43 eV (19%) in rev-vdW-DF2, 0.49 eV (21%) in RPBE. Of 8 differences over 0.3 eV between those cases, r²SCAN+rVV10 had the right sign in 8, and was off by 0.63 eV (39%) on average. Most of the references rest on desorption peaks with an assumed prefactor, and are uncertain by about 15%. The largest misses, on diamond, are each for one mechanism. RPBE has no dispersion term, so can put a state that dispersion binds, as it does a large adsorbed molecule, far too high. The methods' agreement is therefore also counted without it. A value “on a cluster” is a hybrid's on the slab, corrected to the named method on a cluster that is cut from it, and so isn't independent of that hybrid's."], "members": [{"member": "at two top atoms that face each other across a trough (Ge–CH₃ and Ge–H)", "note": "Its own record lists a doubt.", "r²SCAN+rVV10": 2.4, "CCSD(T) on a cluster": 2.81, "HSE06-D3(BJ)": 2.48, "rev-vdW-DF2": 2.17, "RPBE": 2.21, "ωB97M-V on a cluster": 2.78}, {"member": "at two top atoms that face each other across a trough (Si–CH₃ and Si–H)", "r²SCAN+rVV10": 2.96, "CCSD(T) on a cluster": 3.31, "HSE06-D3(BJ)": 2.97, "rev-vdW-DF2": 2.77, "RPBE": 2.8, "ωB97M-V on a cluster": 3.26}], "agreement": {"margin": 0.03, "all methods but CCSD(T) on a cluster and RPBE and ωB97M-V on a cluster": {"on_each_member's_sign": {"agree": 2, "disagree": 0}, "on_each_pair's_order": {"agree": 1, "disagree": 0}}, "all methods": {"on_each_member's_sign": {"agree": 2, "disagree": 0}, "on_each_pair's_order": {"agree": 1, "disagree": 0}}, "HSE06-D3(BJ) against r²SCAN+rVV10": {"on_each_member's_sign": {"agree": 2, "disagree": 0}, "on_each_pair's_order": {"agree": 1, "disagree": 0}, "mean_difference": 0.045, "mean_absolute_difference_as_percent_of_the_mean_size": 1.7, "mean_absolute_difference_in_changes_between_members_as_percent_of_their_mean_size": 12.5}, "rev-vdW-DF2 against r²SCAN+rVV10": {"on_each_member's_sign": {"agree": 2, "disagree": 0}, "on_each_pair's_order": {"agree": 1, "disagree": 0}, "mean_difference": -0.21, "mean_absolute_difference_as_percent_of_the_mean_size": 7.8, "mean_absolute_difference_in_changes_between_members_as_percent_of_their_mean_size": 7.1}, "CCSD(T) on a cluster against r²SCAN+rVV10": {"on_each_member's_sign": {"agree": 2, "disagree": 0}, "on_each_pair's_order": {"agree": 1, "disagree": 0}, "mean_difference": 0.38, "mean_absolute_difference_as_percent_of_the_mean_size": 14.2, "mean_absolute_difference_in_changes_between_members_as_percent_of_their_mean_size": 10.7}, "RPBE against r²SCAN+rVV10": {"on_each_member's_sign": {"agree": 2, "disagree": 0}, "on_each_pair's_order": {"agree": 1, "disagree": 0}, "mean_difference": -0.175, "mean_absolute_difference_as_percent_of_the_mean_size": 6.5, "mean_absolute_difference_in_changes_between_members_as_percent_of_their_mean_size": 5.4}, "ωB97M-V on a cluster against r²SCAN+rVV10": {"on_each_member's_sign": {"agree": 2, "disagree": 0}, "on_each_pair's_order": {"agree": 1, "disagree": 0}, "mean_difference": 0.34, "mean_absolute_difference_as_percent_of_the_mean_size": 12.7, "mean_absolute_difference_in_changes_between_members_as_percent_of_their_mean_size": 14.3}}}, {"quantity": "the largest rise on the whole way from the reactants to the products, any desorption included, in eV", "methods_and_checks": ["Plane-wave PAW DFT on slabs in the DFT code, with no zero-point terms. A learned potential proposed the structures, r²SCAN+rVV10 converged them, and any other method is a single point on those. This sort of step missed our check against measurements. Against 6 measured barriers to the desorption of H₂ from Si, Ge and diamond, and of HCl and HBr from Ge, with zero-point terms added and the lowest of our mechanisms for each, r²SCAN+rVV10 was off by 0.33 eV on average (15% of their mean size), and too high in 4. On the same structures the error was 0.34 eV (15%) in HSE06-D3(BJ), 0.43 eV (19%) in rev-vdW-DF2, 0.49 eV (21%) in RPBE. Of 8 differences over 0.3 eV between those cases, r²SCAN+rVV10 had the right sign in 8, and was off by 0.63 eV (39%) on average. Most of the references rest on desorption peaks with an assumed prefactor, and are uncertain by about 15%. The largest misses, on diamond, are each for one mechanism. RPBE has no dispersion term, so can put a state that dispersion binds, as it does a large adsorbed molecule, far too high. The methods' agreement is therefore also counted without it. A value “on a cluster” is a hybrid's on the slab, corrected to the named method on a cluster that is cut from it, and so isn't independent of that hybrid's."], "members": [{"member": "at two top atoms that face each other across a trough (Ge–CH₃ and Ge–H)", "note": "Its own record lists a doubt.", "r²SCAN+rVV10": 2.4, "CCSD(T) on a cluster": 2.81, "HSE06-D3(BJ)": 2.48, "rev-vdW-DF2": 2.17, "RPBE": 2.21, "ωB97M-V on a cluster": 2.78}, {"member": "at two top atoms that face each other across a trough (Si–CH₃ and Si–H)", "r²SCAN+rVV10": 2.96, "CCSD(T) on a cluster": 3.31, "HSE06-D3(BJ)": 2.97, "rev-vdW-DF2": 2.77, "RPBE": 2.8, "ωB97M-V on a cluster": 3.26}], "agreement": {"margin": 0.03, "all methods but CCSD(T) on a cluster and RPBE and ωB97M-V on a cluster": {"on_each_member's_sign": {"agree": 2, "disagree": 0}, "on_each_pair's_order": {"agree": 1, "disagree": 0}}, "all methods": {"on_each_member's_sign": {"agree": 2, "disagree": 0}, "on_each_pair's_order": {"agree": 1, "disagree": 0}}, "HSE06-D3(BJ) against r²SCAN+rVV10": {"on_each_member's_sign": {"agree": 2, "disagree": 0}, "on_each_pair's_order": {"agree": 1, "disagree": 0}, "mean_difference": 0.045, "mean_absolute_difference_as_percent_of_the_mean_size": 1.7, "mean_absolute_difference_in_changes_between_members_as_percent_of_their_mean_size": 12.5}, "rev-vdW-DF2 against r²SCAN+rVV10": {"on_each_member's_sign": {"agree": 2, "disagree": 0}, "on_each_pair's_order": {"agree": 1, "disagree": 0}, "mean_difference": -0.21, "mean_absolute_difference_as_percent_of_the_mean_size": 7.8, "mean_absolute_difference_in_changes_between_members_as_percent_of_their_mean_size": 7.1}, "CCSD(T) on a cluster against r²SCAN+rVV10": {"on_each_member's_sign": {"agree": 2, "disagree": 0}, "on_each_pair's_order": {"agree": 1, "disagree": 0}, "mean_difference": 0.38, "mean_absolute_difference_as_percent_of_the_mean_size": 14.2, "mean_absolute_difference_in_changes_between_members_as_percent_of_their_mean_size": 10.7}, "RPBE against r²SCAN+rVV10": {"on_each_member's_sign": {"agree": 2, "disagree": 0}, "on_each_pair's_order": {"agree": 1, "disagree": 0}, "mean_difference": -0.175, "mean_absolute_difference_as_percent_of_the_mean_size": 6.5, "mean_absolute_difference_in_changes_between_members_as_percent_of_their_mean_size": 5.4}, "ωB97M-V on a cluster against r²SCAN+rVV10": {"on_each_member's_sign": {"agree": 2, "disagree": 0}, "on_each_pair's_order": {"agree": 1, "disagree": 0}, "mean_difference": 0.34, "mean_absolute_difference_as_percent_of_the_mean_size": 12.7, "mean_absolute_difference_in_changes_between_members_as_percent_of_their_mean_size": 14.3}}}, {"quantity": "the reaction energy, in eV", "methods_and_checks": ["Plane-wave PAW DFT on slabs in the DFT code, with no zero-point terms. A learned potential proposed the structures, r²SCAN+rVV10 converged them, and any other method is a single point on those. This sort of step missed our check against measurements. Against 6 measured barriers to the desorption of H₂ from Si, Ge and diamond, and of HCl and HBr from Ge, with zero-point terms added and the lowest of our mechanisms for each, r²SCAN+rVV10 was off by 0.33 eV on average (15% of their mean size), and too high in 4. On the same structures the error was 0.34 eV (15%) in HSE06-D3(BJ), 0.43 eV (19%) in rev-vdW-DF2, 0.49 eV (21%) in RPBE. Of 8 differences over 0.3 eV between those cases, r²SCAN+rVV10 had the right sign in 8, and was off by 0.63 eV (39%) on average. Most of the references rest on desorption peaks with an assumed prefactor, and are uncertain by about 15%. The largest misses, on diamond, are each for one mechanism. RPBE has no dispersion term, so can put a state that dispersion binds, as it does a large adsorbed molecule, far too high. The methods' agreement is therefore also counted without it. A value “on a cluster” is a hybrid's on the slab, corrected to the named method on a cluster that is cut from it, and so isn't independent of that hybrid's."], "members": [{"member": "at two top atoms that face each other across a trough (Ge–CH₃ and Ge–H)", "note": "Its own record lists a doubt.", "r²SCAN+rVV10": 1.29, "HSE06-D3(BJ)": 1.37, "rev-vdW-DF2": 1.2, "RPBE": 0.75}, {"member": "at two top atoms that face each other across a trough (Si–CH₃ and Si–H)", "r²SCAN+rVV10": 1.96, "HSE06-D3(BJ)": 2.0, "rev-vdW-DF2": 1.95, "RPBE": 1.48}], "agreement": {"margin": 0.03, "all methods but RPBE": {"on_each_member's_sign": {"agree": 2, "disagree": 0}, "on_each_pair's_order": {"agree": 1, "disagree": 0}}, "all methods": {"on_each_member's_sign": {"agree": 2, "disagree": 0}, "on_each_pair's_order": {"agree": 1, "disagree": 0}}, "HSE06-D3(BJ) against r²SCAN+rVV10": {"on_each_member's_sign": {"agree": 2, "disagree": 0}, "on_each_pair's_order": {"agree": 1, "disagree": 0}, "mean_difference": 0.06, "mean_absolute_difference_as_percent_of_the_mean_size": 3.7, "mean_absolute_difference_in_changes_between_members_as_percent_of_their_mean_size": 6.0}, "rev-vdW-DF2 against r²SCAN+rVV10": {"on_each_member's_sign": {"agree": 2, "disagree": 0}, "on_each_pair's_order": {"agree": 1, "disagree": 0}, "mean_difference": -0.05, "mean_absolute_difference_as_percent_of_the_mean_size": 3.1, "mean_absolute_difference_in_changes_between_members_as_percent_of_their_mean_size": 11.9}, "RPBE against r²SCAN+rVV10": {"on_each_member's_sign": {"agree": 2, "disagree": 0}, "on_each_pair's_order": {"agree": 1, "disagree": 0}, "mean_difference": -0.51, "mean_absolute_difference_as_percent_of_the_mean_size": 31.4, "mean_absolute_difference_in_changes_between_members_as_percent_of_their_mean_size": 9.0}}}]}